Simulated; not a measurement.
{"formula": "CsAgMoBr6", "space_group": "C2", "property": "band gap", "method": {"name": "HSE06, without phonons or spin–orbit coupling", "program": "dft", "known_error": "In our one test on a magnet of a 4d or 5d metal HSE06's gap was about 2 eV wider than the measured one, and in 44 magnetic insulators of 3d metals it missed by 0.7 eV on average."}, "notes": ["Whether the gap is direct is judged in the zone of the magnetic cell, which is twice as large as the crystal's primitive cell and folds its bands.", "An atomic sphere holds only a third to three quarters of a 4d or 5d ion's spin.", "The remaining notes are on the crystal's structure and ground state.", "r²SCAN+U+rVV10 can choose the wrong magnetic order, or give one to a crystal that really has none."], "caution": "The crystal's structure or ground state is in some doubt; see the notes after the results.", "values": {"band_gap_eV": 0.82, "gap_type": "direct", "least_direct_gap_eV": 0.82, "sizes_of_the_largest_moments_within_atomic_spheres_μB": {"Mo": 2.13, "Ag": 0.29, "Br": 0.12}}, "structure": {"cell": {"a": 7.062, "b": 11.503, "c": 8.166, "beta": 92.35}, "sites": [["Cs", "2a", 0, 0, 0], ["Ag", "2b", 0, 0.6869, 0.5], ["Mo", "2b", 0, 0.3497, 0.5], ["Br", "4c", 0.1366, 0.5193, 0.689], ["Br", "4c", 0.157, 0.2039, 0.7052], ["Br", "4c", 0.1914, 0.8473, 0.6662]], "relaxed_in": "r²SCAN+U+rVV10 (U = 2.7 eV on Mo)", "starting_structure": "a calculated one from the Alexandria database"}, "ground_state": {"method": "r²SCAN+U+rVV10", "program": "dft", "energy_above_hull_meV_per_atom": 91, "band_gap_eV": 0.46, "magnetic_order": "antiferromagnetic"}, "notes_on_the_results": {"notes": ["The remaining notes are on the crystal's structure and ground state.", "The crystal's relaxation began in space group P312 with 9 atoms in the primitive cell, and didn't keep that symmetry.", "Against the structure on which the magnetic orders were first compared, the lowest one's relaxation strains the crystal by up to 4.0% and shifts atoms by up to 0.23 Å.", "The gap in r²SCAN+U+rVV10 may be too narrow, but a U on Mo or W can also open a gap in a crystal that is really a metal."]}, "run_times": {"this_property": ["HSE06 single point with band energies, 2 runs (18 atoms, 12 k-points, bands at 4 k-points, spin-polarised): 30 to 74 s each on 32 vCPUs.", "PBEsol+U single point, 6 runs (18 atoms, 6 k-points, spin-polarised): 15 to 23 s each on 4 vCPUs (Intel Xeon), summing to 1.9 min.", "PBEsol+U search for the lowest filling of the orbitals (18 atoms, 6 k-points, spin-polarised, light settings): 19 s on 4 vCPUs (Intel Xeon).", "Together these used 64 vCPU-minutes."]}}